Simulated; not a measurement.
{"material": "amorphous Zn₄₈In₃₉Sn₁₃ oxide", "nominal_atomic_percent": {"In": 16.77, "O": 56.99, "Sn": 5.59, "Zn": 20.65}, "how_its_cells_were_made": "The learned potential PET-MAD-S 1.6 cooled 6 melts of about 100 atoms (starting temperature 2800 to 3100 K) at 61 to 68 K/ps, with its pressure corrected to DFT's, to 45% of their starting temperature, and then to 300 K in a few ps. VASP, in r²SCAN+rVV10 without spin, then relaxed each glass's atoms and volume at 0 K. Springs kept the hot anions from pairing. So fast a quench leaves more disorder than a real glass has, and the composition may really crystallise or unmix.", "cell": "Number 4 of 6. One cell's values scatter about the glass's.", "atoms_in_the_cell": {"In": 18, "O": 58, "Sn": 5, "Zn": 21}, "structure": {"method": "A learned potential's quench, last relaxed in r²SCAN+rVV10 by our DFT code.", "cubic_cell_side_angstrom": 10.831, "positions_angstrom": {"In": [[9.04, 0.69, 0.96], [8.99, 5.53, 2.67], [4.44, 1.04, 4.26], [1.45, 10.23, 6.78], [9.85, 4.7, 5.72], [7.45, 9.28, 9.34], [0.28, 8.43, 1.86], [6.44, 3.82, 2.67], [7.34, 8.3, 2.52], [5.19, 0.08, 7.47], [1.69, 7.05, 6.19], [5.82, 0.8, 0.58], [4.9, 7.0, 7.9], [4.23, 4.86, 5.47], [3.9, 6.5, 2.9], [5.4, 4.51, 10.51], [2.69, 1.7, 9.51], [3.5, 9.56, 9.45]], "O": [[7.9, 8.59, 4.75], [7.18, 7.95, 0.14], [5.32, 6.99, 5.85], [7.22, 6.41, 3.36], [6.07, 4.29, 6.4], [8.43, 6.01, 6.72], [5.45, 10.38, 5.4], [10.79, 8.19, 6.49], [4.85, 9.49, 0.28], [2.57, 5.96, 4.54], [7.51, 2.06, 1.64], [0.31, 1.14, 5.83], [10.73, 4.74, 1.83], [5.38, 8.99, 8.36], [2.91, 3.34, 6.4], [1.94, 6.75, 2.03], [0.83, 7.82, 10.71], [1.56, 5.04, 9.89], [7.6, 0.38, 10.23], [3.19, 2.77, 3.73], [1.0, 2.79, 8.54], [4.26, 5.97, 0.83], [0.46, 3.72, 4.51], [5.11, 3.03, 1.06], [3.24, 5.91, 7.24], [10.71, 9.46, 3.77], [10.28, 6.27, 4.28], [4.76, 0.95, 9.59], [8.94, 3.06, 7.02], [3.11, 0.34, 7.74], [4.93, 8.31, 3.07], [9.36, 8.32, 9.18], [6.12, 5.9, 9.13], [9.82, 2.54, 10.74], [6.12, 2.25, 4.13], [10.6, 1.23, 2.42], [2.7, 8.76, 5.5], [3.67, 7.42, 9.68], [7.48, 10.52, 7.65], [7.47, 10.29, 2.07], [2.55, 0.48, 4.89], [10.7, 0.01, 8.18], [9.32, 5.48, 9.43], [1.79, 8.74, 8.28], [6.21, 1.84, 7.06], [4.48, 0.65, 2.22], [1.95, 2.22, 0.72], [10.4, 10.04, 0.51], [4.93, 4.88, 3.55], [1.91, 10.66, 10.25], [6.98, 3.32, 9.32], [2.06, 9.65, 2.15], [8.25, 3.98, 4.27], [9.29, 7.44, 1.72], [3.81, 3.65, 9.06], [7.42, 4.87, 1.11], [0.54, 5.42, 7.13], [8.33, 0.96, 4.95]], "Sn": [[1.75, 2.37, 5.05], [7.38, 2.78, 5.67], [2.12, 4.4, 8.01], [0.28, 9.42, 9.52], [2.33, 6.53, 0.06]], "Zn": [[7.33, 0.89, 3.29], [10.64, 4.11, 9.87], [7.53, 1.51, 8.61], [5.33, 7.54, 0.05], [9.77, 8.11, 4.87], [10.35, 1.78, 7.57], [7.2, 6.69, 5.3], [7.73, 4.97, 8.29], [3.44, 2.52, 1.85], [5.29, 3.29, 7.92], [8.15, 3.41, 0.13], [0.22, 2.93, 1.56], [8.87, 6.9, 10.68], [1.04, 5.35, 3.38], [10.13, 0.54, 4.2], [7.58, 10.13, 5.78], [1.83, 9.69, 4.04], [4.66, 8.63, 5.04], [9.85, 6.94, 7.81], [3.96, 9.6, 1.95], [1.28, 0.38, 1.23]]}}, "density": {"method": "The volume that VASP's r²SCAN+rVV10 gave after the learned potential's quench.", "known_error": "It was 4% from the measured density (root mean square) in 45 oxide glasses and dense films.", "g_per_cm3": 6.48}, "thermal_conductivity": {"method": "Calculated by the harmonic theory of Allen and Feldman, in r²SCAN+rVV10 without spin, by our plane-wave PAW DFT code. That relaxed the cell's atoms again at its volume, to 0.003 eV/Å, and found its force constants by perturbation theory, at 500 eV and Γ. They were interpolated to 4×4×4 wavevectors, with the long-ranged forces of the Born charges. A mode's diffusivity sums its couplings to the others by the heat flux, and we gave that sum's delta function a Gaussian's standard deviation of 0.94 meV, which is four spacings of the lower half of the modes. The modes have Bose–Einstein statistics, and the structure is frozen at every temperature. Anharmonicity, the long free paths of sound waves, any electrons' heat and a film's interfaces are left out.", "known_error": "It usually reads low, and it failed its check on films. For about 55 bulk oxide glasses at room temperature, it gave a median 0.8 of the measured value, and 0.65 to 1.1 for eight in ten. About a quarter of those were measured as diffusivities, which we multiplied by our own heat capacities. For 19 oxide and nitride films the median was 0.8 too, but that range was 0.5 to 1.6, and it predicted the changes between one laboratory's films no better than assuming none. In–Zn and In–Ga–Zn oxides read 0.45 to 0.75, and no oxide of Hf or Zr could be checked. Other temperatures are nearly unchecked, and the cold values can be much lower still, as Si₃N₄'s was at 100 K.", "at_300_k_w_per_m_k": 0.807, "along_x_y_and_z_at_300_k_w_per_m_k": [0.788, 0.79, 0.842], "by_temperature_w_per_m_k": {"100 K": 0.465, "150 K": 0.607, "200 K": 0.702, "250 K": 0.765, "300 K": 0.807, "400 K": 0.857, "500 K": 0.883, "600 K": 0.899}}, "dielectric_response": {"method": "Perturbation theory in r²SCAN+rVV10 by our DFT code, on a shifted 2×2×2 mesh, with the ions' part from the harmonic modes at Γ. One soft mode can dominate that part in a cell.", "known_error": "These weren't themselves checked against measurements. In 356 oxide cells both constants were a median 2% above those of a method in VASP, whose static constant erred by about 25% against measured oxides. That one was 1.6 to 1.8 times too high for five of nine films with much La or Zr, and only 0.4 to 0.6 of the four highest measured constants, those of Nb₂O₅, SrTa₂O₆, LaLuO₃ and a bismuth borate.", "electronic_dielectric_constant": 4.53, "static_dielectric_constant": 16.6, "mean_born_charges_e": {"In": 3.27, "O": -2.13, "Sn": 3.95, "Zn": 2.14}}, "run_times": ["r²SCAN+rVV10 relaxation, perturbation theory with a field and Allen–Feldman sums in our DFT code (102 atoms): 789 s on 16 vCPUs (AMD EPYC)."]}